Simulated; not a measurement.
{"formula": "Ba2HgWO6", "space_group": "C2/m", "property": "Bader charges", "method": {"name": "r²SCAN, with Bader's analysis of the density", "program": "our DFT code", "known_error": "In our tests on over 100 crystals, our DFT code's and VASP's mean charges of an element differed by 0.01 e in the median, and by about 0.3 e at most, in perchlorates, where our DFT code's match a calculation with all the electrons."}, "notes": ["A Bader charge is not an oxidation state: in a salt it's usually smaller, and in an alloy it also counts how the atoms share the space.", "Our own script averages the atoms' charges, and gives any maximum of the density on a bond between two like atoms of a non-metal or metalloid to those atoms.", "The values leave out spin–orbit coupling.", "The remaining notes are on the crystal's structure and ground state.", "The gap in r²SCAN is typically 20 to 30% too narrow, by our tests.", "With spin–orbit coupling a gap in r²SCAN is usually too narrow, so it needn't be nearer the real one than the gap without."], "structure": {"cell": {"a": 10.303, "b": 5.945, "c": 6.042, "beta": 125.4}, "sites": [["Ba", "4i", 0.2498, 0, 0.7466], ["Hg", "2a", 0, 0, 0], ["W", "2d", 0, 0.5, 0.5], ["O", "4i", 0.2757, 0, 0.2152], ["O", "8j", 0.0329, 0.2722, 0.3113]], "relaxed_in": "r²SCAN", "starting_structure": "a calculated one from the Alexandria database"}, "values": {"mean_charges_e": {"Ba": 1.62, "Hg": 1.1, "W": 3.1, "O": -1.24}, "mean_basin_volumes_Å3": {"Ba": 22.9, "Hg": 16.9, "W": 8.5, "O": 13.3}}, "ground_state": {"method": "r²SCAN", "program": "our DFT code", "energy_above_hull_meV_per_atom": 39, "magnetic_order": "none"}, "run_times": {"this_property": ["Our DFT code, r²SCAN single point with Bader charges (10 atoms, 280 k-points): 26 s on 4 vCPUs (Intel Xeon)."]}}